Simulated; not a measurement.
{"formula": "BaFeIrP2", "space_group": "I-4m2", "property": "magnetocrystalline anisotropy and orbital moments", "method": {"name": "r²SCAN with spin–orbit coupling, in the projected form, by second variation, summed by tetrahedra", "program": "dft", "known_error": "On 20 ferromagnetic metals in our tests, given their measured structures and orders, it had the measured easy direction for 16 and the anisotropy constant within a factor of two for 10, but another order can reverse its sign. r²SCAN has no unique form for spins that can tilt. On 60 random magnets with small cells, in the DFT code but with smearing, older PAW data and coarser k-meshes, the spin–orbit part in its multicollinear form, which we trust less, differed from the projected form's by a median of 21%, and had the other sign for 6. In the projected form, second variation came within 10% of self-consistent runs for 56 of the 58 of those that had both."}, "notes": ["In the calculated order, spins are opposed in all of the Fe–Fe pairs at 3.96 Å and in none at 5.60 Å. The real crystal's pattern can be another.", "With so heavy an element, second variation can be a third off a self-consistent result.", "The anisotropy is for 0 K, and includes the dipolar energy. We haven't tested the orbital moments against measurements.", "The remaining notes are on the crystal's structure and ground state.", "r²SCAN puts the magnetic metals Cr, Fe and Co too low in energy beside many of their compounds, so one that has been made can seem unstable, most of all where that element is among its competing phases.", "r²SCAN can give a metal moments that are too large, or that the real one lacks, and can choose the wrong order."], "caution": "The crystal's structure or ground state is in some doubt; see the notes after the results.", "structure": {"cell": {"a": 3.96, "c": 12.5}, "sites": [["Ba", "2a", 0, 0, 0], ["Fe", "2c", 0, 0.5, 0.25], ["Ir", "2d", 0, 0.5, 0.75], ["P", "4e", 0, 0, 0.3455]], "relaxed_in": "r²SCAN", "starting_structure": "a calculated one from the Open Quantum Materials Database"}, "values": {"anisotropy_constant_MJ_per_m3": 5.14, "anisotropy_energy_meV_per_magnetic_atom": 3.1, "easy_axis": "c", "hard_axis": "[1 −1 0]", "direction_is_clear_of_the_k_point_error": true, "orbital_moments_μB": {"spins along c": {"Fe": -0.029, "Ir": 0.007}, "spins along [110]": {"Fe": 0.082, "Ir": 0.014}}}, "ground_state": {"method": "r²SCAN", "program": "dft", "energy_above_hull_meV_per_atom": 30, "magnetic_order": "antiferromagnetic"}, "notes_on_the_results": {"notes": ["Spin–orbit coupling is added to the collinear state by second variation. In r²SCAN the spin moments within atomic spheres are Fe ±2.27 μB.", "The easiest direction is c. Spins along [110] cost 3.14 meV per magnetic atom more, and along [1 −1 0], the hardest, 5.19. The barrier between the first two is K = 5.14 MJ/m³, to within about 0.02 from the k-points and how they are summed. The order has less symmetry than the crystal, and this is for the domain whose spins are reversed by the shortest step along [1 −1 1] and kept by that along [111].", "In meV per magnetic atom, the energy along [110] less that along c is made of +3.12 from spin–orbit coupling in second variation with smearing, +0.02 from removing the smearing and +0.01 from the dipolar fields between the atoms (without a sample's shape). Half the change in each element's spin–orbit energy is Ba +0.01, Fe −0.62, Ir +3.79, P −0.08. That splits what two elements cause together equally between them, and would add up to the first part if second order were exact.", "Orbital moments are means over a site's atoms, projected on orthogonalised (Löwdin) atomic orbitals, in second variation, and positive where parallel to the atom's spin.", "The dipolar part is summed over the spin density of the run without spin–orbit coupling. It leaves out each atom's field on itself, taking an atom to be all the points that lie nearest to it.", "In its projected form, r²SCAN sees the spin density only along the direction that is being tested, so a tilt of the spins away from that direction has no exchange field.", "The finest k-mesh has 2,048 points. The directions' energies are summed on it by tetrahedra, which have no smearing but converge more slowly with the k-mesh. The density, the spin and orbital moments and the elements' shares have a Gaussian smearing of 0.1 eV. The PAW data and the cutoff, of 627 eV, are the defaults of the DFT code.", "The remaining notes are on the crystal's structure and ground state.", "In its magnetic order, a distortion strains the crystal by up to 0.4%, which is averaged out in the structure that is given."]}, "run_times": {"this_property": ["r²SCAN single point (10 atoms, 256 k-points, spin-polarised): 47 s on 4 vCPUs (Intel Xeon).", "NumPy and SciPy, dipolar sum over the spin density: 6 s on 4 vCPUs (Intel Xeon).", "r²SCAN single point with force-theorem magnetic anisotropy, continued from the converged state, 2 runs (10 atoms, 256 k-points, spin-polarised): 2.3 min and 11 min (2,048-point k-mesh for the non-self-consistent bands) on 4 vCPUs (Intel Xeon).", "Together these used 56 vCPU-minutes."]}}